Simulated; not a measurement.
{"formula": "IrS2", "space_group": "Pnma", "property": "each d shell's own U and V, and the gap and moments with them", "method": {"name": "linear response for U and V in r²SCAN, starting from the crystal as relaxed in r²SCAN", "program": "dft", "settings": {"element": "Ir"}, "run_in": "r²SCAN+U+V", "as_run": ["The DFT code calculated U and V by linear response in r²SCAN, without spin and with no atom moved, and repeated that until they were self-consistent."], "by_quantity": ["band gap: r²SCAN with its own U and V"], "in_general": "U, the repulsion within a d shell, and V, that with the ligands' p shells, come from their occupations' response to shifted levels, self-consistently in r²SCAN, on the ground state's structure and magnetic order. A U belongs to its functional and orbitals, here the 2+ ions'. Gaps missed measured ones by 0.4 eV on average in chlorides, bromides and chalcogenides, and 1 in oxides. MnF₂'s is over 3 eV too narrow. The DFT code calculates the states, their responses and each U and V. Our own scripts take means, gaps and orbitals' shares from its outputs, and the middle of any V that it gives only as a range.", "caveats": ["U and V are calculated, but the orbitals on which they act were chosen here partly for giving gaps nearer to some measured ones, perhaps including this crystal's."]}, "notes": ["The DFT code calculated U and V by linear response in r²SCAN, without spin and with no atom moved, and repeated that until they were self-consistent."], "structure": {"cell": {"a": 19.947, "b": 3.58, "c": 5.655}, "sites": [["Ir", "4c", 0.0773, 0.25, 0.0733], ["Ir", "4c", 0.3039, 0.25, 0.0588], ["S", "4c", 0.1236, 0.25, 0.4531], ["S", "4c", 0.2633, 0.25, 0.6793], ["S", "4c", 0.3591, 0.25, 0.4366], ["S", "4c", 0.4914, 0.25, 0.7232]], "relaxed_in": "r²SCAN", "starting_structure": "a measured one from the Crystallography Open Database"}, "values": {"mean_U_by_linear_response_in_r²SCAN_in_eV": 5.02, "mean_V_to_the_ligands_by_linear_response_in_r²SCAN_in_eV": 0.51, "band_gap_by_r²SCAN+U+V_in_eV": 0.5, "band_gap_by_r²SCAN+U_with_its_own_U_and_no_V_in_eV": 0.42, "largest_moment_of_an_atom_by_r²SCAN+U+V_in_μB": 0}, "notes_on_the_results": {"notes": ["U: Ir1 4.97 and Ir2 5.06 eV. V: Ir–S 0.51 eV at 2.29 Å and 0.51 eV at 2.41 Å, with 0.47 to 0.62 eV at lengths between.", "Raising the d levels of one Ir atom drives electrons out of its shell at 0.337 per eV with the potential held, and at 0.132 once the other electrons have responded, on average over the Ir atoms. U is roughly the difference of those two rates' reciprocals.", "Occupations of the natural d orbitals, out of 1: Ir1, 7.70 electrons, 0.96, 0.92 × 2, 0.54, 0.51 of each spin; Ir2, 7.73 electrons, 0.96, 0.92 × 2, 0.53 × 2 of each spin.", "Band gap: U and V give 0.50 eV, the same U alone gives 0.42 eV, and plain r²SCAN gives 0.62 eV. A U lowers any orbital that bonding has more than half filled, even a formally empty one, and so can narrow a gap.", "Within 0.3 eV of the k-mesh's band edges, the valence band is 82% S p and 14% Ir d, and the conduction band 66% S p and 23% Ir d. Here d is counted on the 2+ ions' orbitals."]}, "run_times": {"this_calculation": ["r²SCAN+U+V self-consistent Hubbard parameters by DFPT with ground states and bands (24 atoms, 8 k-points, 4-point q-mesh): 9.8 min on 16 vCPUs (AMD EPYC)."]}}